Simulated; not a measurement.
{"formula": "Au2(Se6)(AsF6)2", "space_group": "P-1", "property": "relaxed structure and formation energy", "method": {"name": "r²SCAN+rVV10", "program": "dft", "known_error": "On layered crystals in our tests, it missed measured formation enthalpies by 0.08 eV per atom and volumes by 1.9% on average; but in 131 F-rich crystals, r²SCAN+rVV10, mostly without a U, made every volume smaller than the measured one, by 6% on average. Its competing phases and elements may have used any of our builds. Put on one zero, their energies agreed within 0.13 meV per atom in nine of ten, but about one magnetic run in fifty ended in another state."}, "notes": ["A learned potential took the relaxation's first steps, and DFT finished it. No distortion of lower symmetry was looked for, except any that an order of spins or orbitals brings, so the crystal may be unstable against one.", "The values with spin–orbit coupling rest on a further run, with no atom moved. All the others leave it out.", "The hull is built from a list of measured and predicted phases of these elements, in the same method. Most of those were relaxed by a learned potential and then loosely by DFT, which in a few left the potential's cell as it was.", "In our tests the cohesive energies of 22 transition metals missed by 0.4 eV per atom on average, and a compound carries its elements' errors in proportion.", "A label such as Au1 counts that element's sites, in the structure's order.", "Our list of phases has no other structure of this formula, so none was compared.", "In our tests on compounds of Rh, Ir, Pd, Pt or Au with oxygen or a halogen, the gap in r²SCAN+rVV10 was typically 30 to 50% narrower than HSE06's, which may itself be too wide."], "values": {"formation_energy_eV_per_atom": -1.504, "energy_above_hull_meV_per_atom": 0, "cohesive_energy_eV_per_atom": 3.35, "band_gap_eV": 1.41, "gap_is_direct": false, "least_direct_gap_eV": 1.56, "density_g_per_cm3": 5.57, "volume_Å3_per_atom": 16.87, "magnetic_order": "none", "formation_energy_with_spin_orbit_eV_per_atom": -1.497, "band_gap_with_spin_orbit_eV": 1.35, "least_direct_gap_with_spin_orbit_eV": 1.51, "dimensions_of_bonding": 2, "is_polar": false, "nearest_neighbours_Å": {"As–F": 1.74, "Se–Se": 2.36, "Au–Se": 2.42}, "neighbours": {"Au1": "6 Se (2 at 2.48, 2 at 3.16 and 2 at 3.39 Å, the nearest two 180° apart) [2 more Se at 3.60 Å]", "Au2": "2 Se at 2.42 Å (180° apart)", "As": "6 F (4 at 1.74 and 2 at 1.75 Å) [AsF₆ octahedron]", "Se1": "2 Se at 2.36 and 2.48 Å and 1 Au at 2.48 Å", "Se2": "2 Se at 2.36 and 2.48 Å and 2 Au at 2.42 and 3.16 Å", "Se3": "2 Se at 2.36 Å (100° apart) and 1 Au at 3.39 Å", "F1, F2, F3, F4, F5 and F6": "1 As at 1.74 to 1.75 Å"}, "shortest_distances_of_other_pairs_Å": {"Au–F": 2.98}, "lowest_mixture_of_other_formulas": [{"formula": "(SeF3)(AsF6)", "space_group": "P2_1/c", "share_of_atoms": 0.5, "formation_energy_eV_per_atom": -2.112, "structure_is_by_analogy": true}, {"formula": "AsF3", "space_group": "Pna2_1", "share_of_atoms": 0.182, "formation_energy_eV_per_atom": -2.296, "structure_is_from": "the Materials Project"}, {"formula": "AuSe", "space_group": "C2/m", "share_of_atoms": 0.182, "formation_energy_eV_per_atom": -0.088, "structure_is_from": "the Materials Project"}, {"formula": "Se", "share_of_atoms": 0.136}], "energy_above_that_mixture_meV_per_atom": -15}, "structure": {"cell": {"a": 5.499, "b": 8.812, "c": 9.092, "alpha": 58.27, "beta": 82.09, "gamma": 85.14}, "sites": [["Au", "1a", 0, 0, 0], ["Au", "1e", 0.5, 0.5, 0], ["As", "2i", 0.0201, 0.7002, 0.6093], ["Se", "2i", 0.341, 0.0258, 0.7795], ["Se", "2i", 0.3846, 0.2221, 0.0364], ["Se", "2i", 0.4569, 0.7402, 0.2351], ["F", "2i", 0.0501, 0.5155, 0.2163], ["F", "2i", 0.0924, 0.3474, 0.5314], ["F", "2i", 0.1015, 0.9087, 0.4309], ["F", "2i", 0.1228, 0.7496, 0.7527], ["F", "2i", 0.2718, 0.2235, 0.3564], ["F", "2i", 0.314, 0.6248, 0.5778]], "relaxed_in": "r²SCAN+rVV10", "before_relaxation": {"source": "a guess, made by putting other elements into another crystal's structure, and relaxing or resizing it with learned potentials", "space_group": "P-1", "cell": {"a": 5.434, "b": 8.873, "c": 9.191, "alpha": 62.56, "beta": 82.77, "gamma": 83.35}, "sites": [["Au", "1a", 0, 0, 0], ["Au", "1e", 0.5, 0.5, 0], ["As", "2i", 0.025, 0.6926, 0.6175], ["Se", "2i", 0.3409, 0.0095, 0.7876], ["Se", "2i", 0.3853, 0.2309, 0.0271], ["Se", "2i", 0.4575, 0.763, 0.2256], ["F", "2i", 0.0591, 0.5052, 0.2231], ["F", "2i", 0.1039, 0.3454, 0.5245], ["F", "2i", 0.1184, 0.885, 0.459], ["F", "2i", 0.1433, 0.7361, 0.763], ["F", "2i", 0.2614, 0.2145, 0.3454], ["F", "2i", 0.3131, 0.599, 0.5882]]}}, "notes_on_the_results": {"notes": ["Through its 6 Se, Au1 shares corners with 2 Au (Au–Se–Au 149°). Through its 2 Se, Au2 shares corners with 2 Au (Au–Se–Au 149°). Through its 6 F, As shares no corner.", "The strongest bonds, judged by their lengths, form layers and separate AsF₆ groups, and the shortest contact between those is F–F at 2.58 Å. That joins two of one kind of part, and not parts of different kinds.", "The formation energy is relative to fcc Au, grey As, trigonal Se and F₂ molecules.", "No moments survive from a start with parallel spins.", "The band gap is indirect, from the zone-boundary point k = (0, 0, 0.5) to the zone-boundary point k = (0.5, 0.5, 0.5). The least direct gap lies at a point near k = (0.16, 0.28, 0.65). Here k is in the reciprocal axes of the conventional cell."]}, "run_times": {"relaxation_and_ground_state": ["The learned potential PET-MAD, first guess at the structure, which DFT may not use (22 atoms): 16 s on 4 vCPUs (AMD EPYC).", "r²SCAN+rVV10 single point, 2 runs (22 atoms): 7 s (24 k-points) and 14 s (36 k-points, spin-polarised) on 16 vCPUs (AMD EPYC).", "r²SCAN+rVV10 relaxation, 2 runs (22 atoms): 16 s (112 k-points, 2 steps) and 30 s (36 k-points, 10 steps) on 16 vCPUs (AMD EPYC).", "r²SCAN+rVV10 single point with band energies, 3 runs (22 atoms, 36 k-points): from 9 s (bands at 30 k-points) to 19 s (bands at 113 k-points) on 16 vCPUs (AMD EPYC), summing to 43 s.", "r²SCAN+rVV10+SOC single point with band energies (22 atoms, 24 k-points, bands at 13 k-points): 29 s on 16 vCPUs (AMD EPYC).", "Together these used 38 vCPU-minutes."]}}